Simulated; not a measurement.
{"formula": "Sr2Au2In", "space_group": "C2/c", "property": "Mössbauer parameters", "of": {"nucleus": "197Au"}, "method": {"name": "r²SCAN", "program": "dft", "known_error": "Those of linear gold(I) were 11 to 38% too small, and those of square-planar gold(III) up to 1.9 mm/s off, most of all where the measured one is near zero."}, "notes": ["Spin–orbit coupling is left out, which can move the gradients at and beside Au and In. In our tests it moved some heavy elements' by next to nothing, and Bi's in Bi₂Se₃ by over half.", "The line was fitted to shifts from −1.47 to +2.45 mm/s, so one outside that range may be further off."], "values": {"sites": {"Au": {"isomer_shift_mm_per_s": null, "quadrupole_splitting_mm_per_s": 3.21, "Vzz_1e21_V_per_m2": 29.9, "asymmetry": 0.26, "Vzz_axis": "at 90° to its shortest bond (to Au)"}}}, "structure": {"cell": {"a": 10.987, "b": 6.091, "c": 8.514, "beta": 104.29}, "sites": [["Sr", "8f", 0.1492, 0.1443, 0.1488], ["Au", "8f", 0.1367, 0.3624, 0.4943], ["In", "4e", 0, 0.652, 0.25]], "relaxed_in": "r²SCAN", "starting_structure": "a calculated one from the Alexandria database"}, "ground_state": {"method": "r²SCAN", "program": "dft", "energy_above_hull_meV_per_atom": 29, "magnetic_order": "none"}, "notes_on_the_results": {"notes": ["The parameters are for atoms at rest. Velocities are for the γ ray of 77.3 keV. The splitting has the sign of eQVzz, for the ground level's tabulated quadrupole moment Q of +547 mb (Stone, IAEA, INDC(NDS)-0833, 2021).", "At Au the isomer shift comes out as +5.25 mm/s.", "By Löwdin's projections in the DFT code, Au's d orbitals hold 9.68 electrons, and dxy + dx²−y² − (dxz + dyz)/2 − dz² is 0.00, with z along the axis of Vzz. These counts move charge from anions to cations, so they compare only between sites with like neighbours, and to about 0.03 electron. A positive imbalance makes Vzz more positive, but uneven p orbitals, which aren't counted, often outweigh it.", "The isomer shift is against a source in Pt, from the density at the nucleus by a straight line that is fitted to the measured shifts of 12 sites. It misses those by nearly a fifth of their range, so the shift isn't given as a value."]}, "run_times": {"this_property": ["r²SCAN single point with electric field gradients (10 atoms, 1,568 k-points): 75 s on 16 vCPUs (Intel Xeon).", "r²SCAN single point with electric field gradients on a coarser k-mesh as a check (10 atoms, 726 k-points): 67 s on 4 vCPUs (Intel Xeon).", "r²SCAN single point (10 atoms, 320 k-points): 17 s on 16 vCPUs (AMD EPYC).", "Together these used 29 vCPU-minutes."]}}